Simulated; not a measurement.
{"formula": "Ba2Mg2P3", "space_group": "C2/m", "property": "surface energy and band edges", "of": {"face": "(1 0 -1)", "termination": "Mg, with BaP at 0.80 Å beneath it as cut"}, "method": {"name": "r²SCAN+rVV10 on a slab, with HSE06 for the band edges that are marked so", "program": "dft", "known_error": "In our tests on ten faces, ionisation energies were on average 0.4 eV off in HSE06 and 0.8 in r²SCAN, and up to 1.1 and 1.7 too low (MgO), and seven faces' affinities 0.3 and 0.4 eV off on average, and up to 0.9 and 1.2; the surface energy is untested."}, "notes": ["The cut breaks 9.9 Ba–P (3.22 to 3.32 Å) and 3.3 Mg–P (2.83 Å) bonds per nm², for the two new faces together.", "The slab is bare and stoichiometric. A learned potential (PET-OMat) chose its cut and starting positions, from which r²SCAN+rVV10 relaxed it, with its middle held. A reconstruction may have been missed."], "caution": "Some of these results are doubtful; see the notes after them.", "values": {"surface_energy_J_per_m2": 0.66, "ionisation_energy_eV": 2.98, "electron_affinity_eV": 2.42, "ionisation_energy_hse06_eV": 3.13, "electron_affinity_hse06_eV": 2.2, "gap_at_face_eV": 0.56, "tensile_surface_stress_averaged_over_directions_N_per_m": 0.5, "outer_atoms_move_out_from_slab_middle_A": {"Mg": -0.36}}, "structure": {"cell": {"a": 16.859, "b": 4.404, "c": 12.361, "beta": 126.41}, "sites": [["Ba", "4i", 0.1146, 0, 0.4621], ["Ba", "4i", 0.2272, 0, 0.8285], ["Mg", "4i", 0.0859, 0, 0.1501], ["Mg", "4i", 0.4644, 0, 0.1821], ["P", "4i", 0.1073, 0, 0.9564], ["P", "4i", 0.3529, 0, 0.7095], ["P", "4i", 0.4385, 0, 0.3881]], "relaxed_in": "r²SCAN+rVV10", "starting_structure": "a calculated one from the Alexandria database", "slab": {"atoms": 42, "thickness_A": 18.3, "surface_cell": {"a": 4.4, "b": 13.77, "gamma": 90.0}}}, "ground_state": {"method": "r²SCAN+rVV10", "program": "dft", "energy_above_hull_meV_per_atom": 11, "magnetic_order": "none"}, "notes_on_the_results": {"notes": ["Those differ slightly, which adds to the error of any difference between the runs, and can by itself fail a check.", "The remaining notes are on the crystal's structure and ground state.", "At its size, the gap in r²SCAN+rVV10 is typically 20 to 40% too narrow, by our tests, and can be under half the real one."]}, "run_times": {"this_property": ["The learned potential PET-OMat, first guess at the structure, which DFT may not use (14 atoms): 10 s on 4 vCPUs (AMD EPYC).", "The learned potential PET-OMat, screening and relaxations of candidate slabs, 3 runs (at most 128 atoms): from 43 s (1 face) to 6.2 min (16 faces) on 16 vCPUs, summing to 7.7 min.", "r²SCAN+rVV10 relaxation in a fixed cell, 7 runs (cell with vacuum): from 25 s (28 atoms, 10 k-points, 5 steps) to 48 s (42 atoms, 15 k-points, 6 steps) on 16 vCPUs (AMD EPYC), summing to 3.8 min.", "r²SCAN+rVV10 single point, 3 runs (cell with vacuum): from 50 s (28 atoms, 10 k-points) to 2.4 min (42 atoms, 65 k-points) on 16 vCPUs (AMD EPYC), summing to 4.5 min.", "r²SCAN+rVV10 single point, 11 runs: from 10 s (14 atoms, 126 k-points) to 2.6 min (42 atoms, 91 k-points, cell with vacuum) on 16 vCPUs (AMD EPYC), summing to 6.7 min.", "r²SCAN+rVV10 single point (28 atoms, 8 k-points, cell with vacuum): 27 s on 4 vCPUs (AMD EPYC).", "r²SCAN+rVV10 single point with band energies (42 atoms, 65 k-points, bands at 21 k-points, cell with vacuum): 3.2 min on 16 vCPUs (AMD EPYC).", "HSE06 single point with band energies (14 atoms, 48 k-points, bands at 3 k-points): 26 s on 16 vCPUs (AMD EPYC).", "r²SCAN+rVV10 single point with band energies (14 atoms, 48 k-points, bands at 1 k-point): 14 s on 4 vCPUs (AMD EPYC).", "r²SCAN+rVV10 single point with band energies, 3 runs: from 6 s (14 atoms, 81 k-points, bands at 1 k-point) to 98 s (42 atoms, 28 k-points, bands at 32 k-points, cell with vacuum) on 16 vCPUs (AMD EPYC), summing to 2.5 min.", "HSE06 single point (28 atoms, 10 k-points, cell with vacuum): 34 min on 16 vCPUs (AMD EPYC).", "HSE06 single point, 2 runs (28 atoms, 8 k-points, cell with vacuum): 70 to 72 s each on 16 vCPUs (AMD EPYC).", "Together these used 17 vCPU-hours.", "These runs were for 3 cuts of its faces together."]}}